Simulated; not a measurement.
{"material": "amorphous Ti₆₂Pb₃₈ oxide", "family": "optical oxide films and glasses", "design": {"base": "Ti", "second": "Pb", "second_percent": 38, "third": null, "third_percent": 0, "fourth": null, "fourth_percent": 0}, "nominal_atomic_percent": {"O": 61.83, "Pb": 14.5, "Ti": 23.66}, "method": "One cell of this glass, which learned potentials quenched from the melt and DFT then relaxed. One cell's values scatter about the glass's. Springs kept the hot anions from pairing. So fast a quench leaves more disorder than a real glass has, and the composition may really crystallise or unmix. VASP then calculated the cells in r²SCAN+rVV10 at one k-point, without spin. A cell counts as relaxed if no force is over 0.15 eV/Å. A learned potential proposes how the ions follow a strain or a field, and directions in which it slides are pinned. That can leave one cell's modulus a fifth too high. The moduli are Voigt's averages, an upper bound. Neighbours are counted within 1.32 times the cation's usual distance to its three nearest anions, and their means are over the cations. The mean bond length averages each kind of bond's median. The formation energy is from the elements' crystals and molecules, whose runs had their own cutoff and k-meshes, with no correction. The electrons' responses are plain r²SCAN's. The spectrum is of independent electrons on a finer mesh, with the empty bands raised by HSE06's shift. Tauc's line is fitted where α is 30,000 to 200,000 per cm, and no gap is given where it ends well below the cells' lowest transitions. The index is at 633 nm, from ε∞ in a finite field, with that spectrum's dispersion.", "check_against_measurements": {"summary": "Against measurements on dense films and bulk glasses of oxides and oxynitrides, this method's mean error, and its root-mean-square error in a change, were: density 1% low and 5% (45 cases); Young's modulus 18% low and 21% (29 cases); index 1% high and 3% (34 cases); dielectric constant κ 3% low and 37% (76 cases); Tauc gap 13% low and 23% (31 cases, and 1 with no value). Over amorphous materials of all sorts, they were 1% high and 2% for 50 bond lengths, and 1% high and 13% for 53 coordination numbers. No formation energy or thermal conductivity was compared.", "properties": {"density": {"bar": "met", "least_change_taken_as_resolved": "12%"}, "Young's modulus": {"bar": "missed, with an error in a change of 21% (23% among films), against a bar of 11% and 64% for predicting no change", "least_change_taken_as_resolved": "26%"}, "refractive index": {"bar": "missed, with an error in a change of 4.1% among films, against a bar of 3.5% and 19% for predicting no change", "least_change_taken_as_resolved": "7%"}, "dielectric constant κ": {"bar": "missed, with an error in a change of 37% (45% among films), against a bar of 15% and 90% for predicting no change", "least_change_taken_as_resolved": "57%"}, "Tauc gap": {"bar": "missed, with an error in a change of 23%, against a bar of 9% and 39% for predicting no change", "least_change_taken_as_resolved": "26%"}, "mean bond length": {"bar": "missed, with an error in a change of 2.7% among films, against a bar of 2% and 22% for predicting no change", "least_change_taken_as_resolved": "4%"}, "mean coordination number": {"bar": "missed, with an error in a change of 13% (15% among films), against a bar of 10% and 69% for predicting no change", "least_change_taken_as_resolved": "17%"}}}, "atoms_in_the_cell": {"O": 63, "Pb": 15, "Ti": 24}, "density_g_per_cm3": 5.961, "youngs_modulus_gpa": 68.834, "mean_coordination": 5.41, "mean_bond_length_angstrom": 2.159, "formation_energy_ev_per_atom": -2.719, "static_dielectric_constant": 29.252, "refractive_index": 2.381, "tauc_gap_ev": 3.524, "bulk_modulus_gpa": 64.018, "shear_modulus_gpa": 26.058, "electronic_dielectric_constant": 5.298, "hse06_gap_between_levels_at_gamma_ev": 3.729, "failures": [], "structure_from_the_learned_potential": {"cubic_cell_side_angstrom": 11.344, "positions_angstrom": {"O": [[0.21, 8.988, 8.805], [1.49, 8.753, 4.24], [4.418, 9.148, 5.004], [6.956, 6.456, 9.229], [10.53, 4.072, 4.728], [3.351, 10.163, 2.0], [9.062, 0.755, 3.873], [4.867, 2.088, 0.44], [6.386, 4.852, 3.283], [9.194, 2.174, 6.0], [7.042, 2.145, 4.241], [0.898, 11.253, 2.53], [9.518, 8.937, 10.549], [10.285, 0.965, 8.654], [10.841, 4.74, 0.966], [10.693, 6.51, 3.151], [9.931, 8.767, 1.812], [7.344, 10.582, 9.042], [2.884, 11.111, 4.566], [3.997, 2.38, 7.243], [0.521, 4.521, 9.769], [8.131, 7.073, 2.309], [9.021, 4.029, 10.48], [0.927, 6.654, 7.633], [6.004, 9.091, 2.632], [11.201, 7.042, 11.338], [9.885, 6.315, 8.982], [6.533, 10.965, 4.862], [5.629, 0.71, 2.485], [2.665, 0.42, 11.279], [3.029, 3.193, 10.04], [7.119, 8.51, 0.119], [3.552, 7.457, 3.057], [4.978, 0.908, 9.029], [10.541, 7.824, 6.044], [5.461, 3.966, 9.31], [5.299, 10.664, 0.092], [8.005, 2.092, 1.337], [6.576, 8.976, 6.596], [8.767, 4.582, 2.24], [5.585, 3.988, 6.405], [6.503, 4.499, 0.168], [0.063, 10.678, 11.177], [4.014, 5.097, 4.515], [1.384, 4.662, 2.949], [3.685, 4.569, 0.955], [4.833, 9.214, 8.931], [8.064, 10.771, 1.804], [8.69, 6.378, 0.023], [2.475, 4.622, 6.883], [10.589, 2.086, 0.065], [0.393, 1.268, 4.9], [8.153, 8.997, 4.002], [5.619, 6.525, 1.767], [2.924, 2.518, 4.746], [6.696, 1.377, 6.914], [8.94, 10.805, 6.424], [8.77, 8.361, 8.18], [6.145, 7.158, 4.742], [2.934, 1.545, 2.272], [10.578, 2.699, 2.606], [7.621, 3.556, 8.293], [1.673, 8.882, 0.321]], "Pb": [[9.936, 3.106, 8.07], [2.753, 1.314, 8.969], [9.348, 0.257, 10.676], [11.156, 11.032, 7.183], [7.508, 4.122, 5.148], [2.168, 6.237, 1.519], [5.342, 7.408, 7.642], [8.821, 6.976, 4.714], [4.746, 8.352, 0.646], [1.433, 2.842, 0.579], [1.185, 6.587, 5.277], [2.353, 5.458, 8.933], [10.703, 10.002, 3.724], [4.599, 11.21, 6.175], [4.576, 3.1, 2.919]], "Ti": [[7.204, 5.453, 1.695], [9.915, 7.011, 1.53], [10.737, 7.556, 7.85], [5.606, 10.673, 9.63], [4.598, 3.65, 11.032], [7.484, 0.989, 2.641], [10.28, 2.181, 4.413], [3.104, 9.236, 3.703], [3.65, 3.779, 5.909], [1.636, 10.626, 0.919], [9.472, 3.18, 0.917], [10.482, 5.383, 10.487], [6.342, 9.121, 4.501], [2.02, 1.105, 3.837], [7.728, 9.005, 1.937], [10.953, 4.572, 2.998], [0.047, 8.893, 10.644], [7.927, 9.758, 7.523], [8.228, 7.725, 10.173], [5.766, 2.758, 7.789], [7.837, 0.914, 5.546], [7.238, 4.682, 9.739], [4.33, 0.429, 1.247], [5.057, 6.316, 3.581]]}}, "structure_relaxed_by_dft": {"cubic_cell_side_angstrom": 11.361, "positions_angstrom": {"O": [[0.203, 9.02, 8.82], [1.487, 8.755, 4.232], [4.423, 9.164, 5.01], [6.975, 6.476, 9.233], [10.512, 4.081, 4.713], [3.364, 10.174, 1.998], [9.071, 0.755, 3.881], [4.888, 2.075, 0.434], [6.407, 4.877, 3.303], [9.205, 2.164, 6.012], [7.053, 2.141, 4.246], [0.904, 11.273, 2.529], [9.551, 8.938, 10.582], [10.271, 0.933, 8.682], [10.851, 4.72, 0.951], [10.7, 6.512, 3.128], [9.946, 8.8, 1.843], [7.364, 10.589, 9.068], [2.871, 11.117, 4.558], [3.989, 2.382, 7.267], [0.549, 4.535, 9.803], [8.139, 7.093, 2.281], [9.028, 4.052, 10.485], [0.983, 6.715, 7.65], [6.015, 9.106, 2.641], [11.219, 7.047, 11.357], [9.934, 6.295, 8.958], [6.542, 10.974, 4.88], [5.652, 0.693, 2.487], [2.677, 0.417, 11.306], [3.045, 3.184, 10.065], [7.132, 8.533, 0.128], [3.566, 7.476, 3.066], [5.042, 0.964, 9.049], [10.556, 7.808, 6.06], [5.469, 3.986, 9.331], [5.3, 10.679, 0.078], [7.997, 2.107, 1.334], [6.597, 8.99, 6.606], [8.767, 4.597, 2.216], [5.574, 3.977, 6.436], [6.511, 4.519, 0.165], [0.065, 10.688, 11.199], [4.026, 5.096, 4.521], [1.378, 4.661, 2.953], [3.691, 4.538, 0.98], [4.831, 9.288, 8.905], [8.082, 10.793, 1.808], [8.725, 6.409, 11.355], [2.461, 4.611, 6.892], [10.584, 2.088, 0.062], [0.392, 1.288, 4.891], [8.159, 9.013, 3.997], [5.611, 6.526, 1.78], [2.966, 2.491, 4.757], [6.7, 1.387, 6.912], [8.958, 10.81, 6.434], [8.795, 8.384, 8.212], [6.157, 7.175, 4.768], [2.95, 1.546, 2.277], [10.573, 2.701, 2.604], [7.621, 3.554, 8.312], [1.681, 8.888, 0.325]], "Pb": [[9.932, 3.08, 8.09], [2.773, 1.299, 9.0], [9.348, 0.23, 10.72], [11.187, 11.039, 7.21], [7.498, 4.126, 5.202], [2.185, 6.248, 1.528], [5.334, 7.441, 7.639], [8.849, 6.974, 4.708], [4.739, 8.375, 0.663], [1.438, 2.852, 0.562], [1.188, 6.607, 5.276], [2.387, 5.464, 8.942], [10.693, 10.053, 3.748], [4.581, 11.245, 6.179], [4.609, 3.115, 2.946]], "Ti": [[7.207, 5.473, 1.696], [9.931, 7.05, 1.523], [10.775, 7.56, 7.866], [5.624, 10.714, 9.638], [4.614, 3.644, 11.057], [7.5, 0.998, 2.64], [10.289, 2.198, 4.412], [3.101, 9.255, 3.707], [3.656, 3.767, 5.932], [1.634, 10.637, 0.921], [9.466, 3.192, 0.888], [10.508, 5.397, 10.49], [6.339, 9.137, 4.514], [2.021, 1.11, 3.83], [7.747, 9.031, 1.96], [10.966, 4.568, 2.98], [0.063, 8.903, 10.659], [7.945, 9.769, 7.54], [8.227, 7.764, 10.198], [5.764, 2.734, 7.833], [7.852, 0.905, 5.556], [7.236, 4.701, 9.749], [4.343, 0.429, 1.257], [5.065, 6.329, 3.604]]}}, "run_times": ["melt and quench on the learned potential PET-MAD-S 1.6 (with VASP's single points, to correct its pressure), 6 runs (100 to 102 atoms): 4,233 to 8,040 s each on 4 vCPUs (AMD EPYC, Intel Xeon).", "r²SCAN+rVV10 relaxation in VASP, 6 runs (100 to 102 atoms): 534 to 1,602 s each on 16 vCPUs (AMD EPYC, Intel Xeon).", "r²SCAN response to a field in VASP, 4 runs (100 to 102 atoms): 1,250 to 3,125 s each on 16 vCPUs (AMD EPYC, Intel Xeon).", "r²SCAN response to a field in VASP (again, by damped steps, as the Born charges had missed their sum rule), 4 runs (100 to 102 atoms): 1,777 to 4,418 s each on 16 vCPUs (AMD EPYC, Intel Xeon).", "r²SCAN+rVV10 force constants in VASP, 4 runs (100 to 102 atoms): 792 to 1,994 s each on 16 vCPUs (AMD EPYC, Intel Xeon).", "r²SCAN+rVV10 elastic constants in VASP, 6 runs (100 to 102 atoms): 1,396 to 2,723 s each on 16 vCPUs (AMD EPYC, Intel Xeon).", "HSE06 levels in VASP, 4 runs (100 to 102 atoms): 339 to 917 s each on 16 vCPUs (AMD EPYC, Intel Xeon).", "r²SCAN optical spectrum in VASP, 4 runs (100 to 102 atoms): 781 to 1,678 s each on 16 vCPUs (AMD EPYC, Intel Xeon)."]}